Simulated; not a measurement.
{"formula": "Sr2MgCrN4", "space_group": "Pmmn", "property": "large polarons", "method": {"name": "r²SCAN, by Fröhlich's model and Feynman's solution of it, from the band masses, the Born charges and the vibrations at Γ", "program": "dft", "known_error": "In our tests on six simple semiconductors and halides, the electrons' coupling lay within 20% of the value that follows from measurements in five (listed by Devreese, arXiv:cond-mat/0004497) and was half of it in CuCl (whose measured phonon we took from memory), and holes, edges of d or f bands and compounds of Pb, Bi or Po weren't tested."}, "notes": ["Masses are in electron masses, at the polar phonons' energy from each band edge, and α is the Fröhlich coupling. The model leaves out short-range forces, which can trap a carrier whatever its α.", "Here k is in the reciprocal vectors of the cell that is given.", "The remaining notes are on the crystal's structure and ground state.", "The gap in r²SCAN is typically 20 to 30% too narrow, by our tests."], "caution": "Some of these results are doubtful; see the notes after them.", "values": {"electron_frohlich_coupling": 1.96, "electron_polaron_binding_meV": 107, "electron_polaron_mass_m_e": 1.8, "hole_frohlich_coupling": 2.52, "hole_polaron_binding_meV": 136, "hole_polaron_mass_m_e": 3.4, "mean_longitudinal_polar_phonon_meV": 53}, "structure": {"origin_choice": 2, "cell": {"a": 5.724, "b": 6.939, "c": 6.045}, "sites": [["Sr", "4e", 0.25, 0.0023, 0.2391], ["Mg", "2a", 0.25, 0.25, 0.7896], ["Cr", "2b", 0.25, 0.75, 0.8058], ["N", "4e", 0.25, 0.5346, 0.6554], ["N", "4f", 0.5119, 0.25, 0.0185]], "relaxed_in": "r²SCAN", "starting_structure": "a calculated one from the Alexandria database"}, "ground_state": {"method": "r²SCAN", "program": "dft", "energy_above_hull_meV_per_atom": 49, "magnetic_order": "none"}, "notes_on_the_results": {"notes": ["ε∞ is 5.63 and ε₀ is 14.6, and 1/ε∞ − 1/ε₀, as a mean over directions, is 0.107. The longitudinal polar modes that screen most lie between 17 and 109 meV. One mean stands for them only roughly.", "Electrons, at a point near k = (0, 0, 0.28): the conductivity mass is 1.2, and α uses ⟨√m⟩² = 1.2. Summed over the polar modes, α is 1.96, and with a mean phonon of 53 meV the length √(ħ/2mω) is 7.7 Å. The polaron is bound by 107 meV, and its mass is 1.8. With the band's anisotropy, the coupling adds to the polaron's mass, to first order, as α = 2.20 would in a round band. By direction and band, the masses run from about 0.86 to 3.7 or more, so one mass stands for them only roughly. At the zone-boundary point k = (0, 0, 0.5) the conduction bands are within 0.05 eV of this edge, which a parabola with that conductivity mass wouldn't be, so the electrons' values are rough.", "Holes, at the zone-boundary point k = (0, 0, 0.5): the conductivity mass is 2.0, and α uses ⟨√m⟩² = 1.9. Summed over the polar modes, α is 2.52, and with a mean phonon of 52 meV the length √(ħ/2mω) is 6.3 Å. The polaron is bound by 136 meV, and its mass is 3.4. Another valley at Γ, 0.11 eV further from the gap, is left out.", "Each band within 0.12 eV of an edge is calculated out to 0.4 Å⁻¹ from it, and interpolated smoothly between the calculated directions. The conductivity mass is from the carriers' mean squared speed in those bands, by Boltzmann's weights. Their kT is set to two fifths of the phonons' energy, so that a parabolic band's current would be carried at that energy.", "For the coupling and the range of masses, a band is taken as a parabola in each direction, which understates α and the polaron's mass where it flattens further out. Where it doesn't reach the phonons' energy, the parabola is fitted where it comes nearest to that, and is rough. In the coupling, a split-off band counts by its Boltzmann factor at 300 K, or is left out if it's over 0.04 eV away and flat in some direction. A polaron's mass is the conductivity mass times the factor that Feynman's whole solution gives for the ellipsoid that best fits its band.", "With so narrow a calculated gap, ε∞ and a light band's mass can be far off, and the polarons' values with them."]}, "run_times": {"this_property": ["r²SCAN DFPT Γ-point phonons, permittivity and Born charges with their ground state (16 atoms, 96 k-points, further k-points of its own for the field's response): 40 s on 16 vCPUs (AMD EPYC).", "r²SCAN single point with band energies, 2 runs (16 atoms, 36 k-points): 7 s (bands at 106 k-points) and 8 s (bands at 56 k-points) on 16 vCPUs.", "r²SCAN single point with band energies, 3 runs (16 atoms, 36 k-points): from 10 s (bands at 1 k-point) to 12 s (bands at 4 k-points) on 4 vCPUs (Intel Xeon), summing to 33 s.", "Together these used 17 vCPU-minutes."]}}